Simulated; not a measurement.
{"formula": "La2PuTaN5", "space_group": "Cmc2_1", "property": "refractive index and optical absorption", "method": {"name": "r²SCAN by independent particles, moved to HSE06's gap, without excitons, local fields, phonons or spin–orbit coupling", "program": "dft", "known_error": "We have no test on magnets, and in our tests on 54 other crystals with direct gaps over 1.2 eV, it missed the refractive index measured below the gap by 3% on average."}, "notes": ["Spin–orbit coupling, which is left out, splits a partly filled f shell, and may change the gap and this spectrum markedly.", "The onsets share the error of HSE06's gap. We have no test on such magnets, and in our tests on four magnetic dioxides of actinides HSE06 missed the measured gap by 0.3 eV on average.", "Coordinates of k are in the reciprocal axes of the conventional cell.", "The remaining notes are on the crystal's structure and ground state.", "A partly filled 5f shell has several states in r²SCAN, and a calculation can end in one that is up to 0.1 eV per atom above the lowest, with another gap and another ranking of the magnetic orders.", "r²SCAN puts the filled 5f levels of plutonium too high and the empty ones too low, so the real gap may be much wider than r²SCAN's.", "r²SCAN can choose the wrong magnetic order, or give one to a crystal that really has none."], "caution": "Some of these results are doubtful; see the notes after them.", "structure": {"cell": {"a": 3.559, "b": 14.358, "c": 10.856}, "sites": [["La", "4a", 0, 0.1127, 0], ["La", "4a", 0, 0.1408, 0.4174], ["Pu", "4a", 0, 0.2155, 0.6962], ["Ta", "4a", 0, 0.4889, 0.2312], ["N", "4a", 0, 0.0507, 0.664], ["N", "4a", 0, 0.2815, 0.0557], ["N", "4a", 0, 0.3043, 0.3252], ["N", "4a", 0, 0.3816, 0.6831], ["N", "4a", 0, 0.4933, 0.9061]], "relaxed_in": "r²SCAN", "starting_structure": "a calculated one from the Alexandria database"}, "values": {"refractive_index_at_long_wavelengths": 2.9, "electronic_permittivity": 8.41, "refractive_index_at_589_nm": 3.22, "refractive_index_at_589_nm_by_polarisation": {"along a": 3.52, "along b": 3.14, "along c": 3.01}, "birefringence_at_long_wavelengths": 0.258, "birefringence_at_589_nm": 0.518, "abbe_number": null, "onset_of_direct_absorption_at_1_per_μm_eV": 1.75, "onset_above_band_gap_eV": 0.53, "onset_of_direct_absorption_at_10_per_μm_eV": 1.97, "direct_absorption_at_589_nm_per_μm": 15, "efficiency_of_an_ideal_solar_cell_0.5_μm_thick_by_direct_absorption_percent": 17.6}, "ground_state": {"method": "r²SCAN", "program": "dft", "energy_above_hull_meV_per_atom": 22, "magnetic_order": "ferromagnetic"}, "notes_on_the_results": {"notes": ["Every transition is moved up by 1.10 eV, which makes the least direct gap 1.73 eV, as in HSE06. The band gap in HSE06 is 1.22 eV, and without phonons nothing is absorbed between the two.", "The transition across r²SCAN's least direct gap, at the zone-boundary point k = (0, 1, 0), is weak: its Kane energy 2|p|²/m is 0.09 eV, as a mean over polarisations (0.00 along a, 0.00 along b and 0.27 along c). No transition at that point up to 3.0 eV higher has a mean Kane energy of 1 eV.", "Some polarisation reaches 1 per μm at 1.73 eV, and at 1.87 eV all of them do, a spread of 0.14 eV. By axis, it is first reached at 1.74 eV along a, 1.87 eV along b and 1.73 eV along c.", "Up to 9 eV, the mean ε₂, smoothed by 0.1 eV, has peaks of 4.8 at 2.4 eV and 9.1 at 5.8 eV.", "Light of 589 nm lies above the direct gap, so the index there is the real part of a complex one, which we haven't tested and which can change fast with the wavelength. The mean index doesn't rise from 656 nm to 486, where it is 3.53 and 2.82, so it has no Abbe number.", "Sunlight (AM1.5G) offers 39.1 mA/cm² above the band gap of 1.22 eV, of which a film 500 nm thick on a mirror, with no reflection at its front, absorbs 21.1 by direct transitions. With only the radiative loss of a perfect absorber with that gap, a film's efficiency would be 17.6%. With so indirect a gap a real film also absorbs with a phonon's help, as silicon does, and could be far more efficient. That is as uncertain as the absorption near the edge.", "The shift exceeds the gap that it corrects, so the strength of the absorption near the edge is uncertain. Where that absorption is strong, the index is uncertain too, even at long wavelengths. In a magnet one shift for all transitions is crude, and those within an ion's own shell, which colour many such crystals, are missing. With Pu, spin–orbit coupling could lower the edge by anything from almost nothing to about 1.2 eV, and no value from this spectrum is corrected for that. If p, d or f levels of Pu form a band edge, spin–orbit coupling mixes them, which can brighten a weak or forbidden transition, though not one that parity forbids, and can shrink the spread between polarisations. r²SCAN misplaces the f levels of La and Pu, so the transitions from or to them are unreliable.", "The remaining notes are on the crystal's structure and ground state.", "The ground state's moments on plutonium are the spins alone, without the orbital moments that spin–orbit coupling brings. The real moments on plutonium, and their order, may be quite different, or they may vanish."]}, "run_times": {"this_property": ["HSE06 single point with band energies, 3 runs (18 atoms, 24 k-points, spin-polarised): from 8.4 min to 10 min (both of those: bands at 5 k-points) on 16 vCPUs, summing to 28 min.", "PBEsol+U single point, 2 runs (18 atoms, 10 k-points, spin-polarised): 39 to 67 s each on 4 vCPUs (Intel Xeon).", "PBEsol+U search for the lowest filling of the orbitals (18 atoms, 10 k-points, spin-polarised, light settings): 78 s on 4 vCPUs (Intel Xeon).", "r²SCAN single point with independent-particle optics, 2 runs (18 atoms, 180 k-points, spin-polarised): 3.5 min (1 k-point for the optics, 106 empty bands) and 31 min (140 empty bands, k·p interpolation between the k-points) on 16 vCPUs (Intel Xeon).", "Together these used 17 vCPU-hours."]}}